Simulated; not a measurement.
{"formula": "CrP4", "space_group": "C2/c", "property": "sound speeds, the Debye temperature, and rough estimates of the thermal conductivity", "method": {"name": "Christoffel's equation for sound, starting from the crystal as relaxed in AM05", "program": "VASP 6.6.1", "run_in": "AM05", "by_quantity": ["Debye temperature, longitudinal speed of sound, transverse speed of sound: AM05, from the elastic constants"], "in_general": "The elastic constants, from strained cells in the ground state's own method, give the speeds and the Debye temperature. Cahill's model gives the conductivity of a glass, and Slack's formula a rough one for the crystal, with no scattering calculated and the anharmonicity guessed from Poisson's ratio. In our test on 51 measured crystals, with r²SCAN's elastic constants, Slack's was typically off by a factor of 2.6, either way. The ground state's own program gives the stresses. Our own scripts fit the elastic constants to them, and apply the published formulas."}, "values": {"longitudinal_sound_speed_of_a_polycrystal_in_km/s": 8.39, "shear_sound_speed_of_a_polycrystal_in_km/s": 5.2, "Debye_mean_of_the_sound_speeds_in_km/s": 5.65, "highest_sound_speed_in_any_direction_in_km/s": 9.75, "lowest_sound_speed_in_any_direction_in_km/s": 4.23, "acoustic_impedance_of_a_polycrystal_in_MRayl": 34.1, "Debye_temperature_from_the_elastic_constants_in_K": 692, "least_lattice_thermal_conductivity_at_300_K_by_Cahill's_model_in_W/(m_K)": 1.34, "lattice_thermal_conductivity_at_300_K_by_Slack's_formula_in_W/(m_K)": null}, "structure": {"cell": {"a": 5.136, "b": 10.628, "c": 5.603, "beta": 110.02}, "sites": [["Cr", "4e", 0, 0.0582, 0.25], ["P", "8f", 0.2274, 0.2842, 0.8078], ["P", "8f", 0.2285, 0.4089, 0.3257]], "relaxed_in": "AM05", "starting_structure": "a calculated one from the Materials Project"}, "notes_on_the_results": {"notes": ["Sound, from the elastic constants by VASP's AM05: in a polycrystal 8.39 km/s lengthwise and 5.20 in shear, from a bulk modulus of 139 GPa, a shear modulus of 110 GPa and a density of 4.07 g/cm³. Its acoustic impedance is 34.1 MRayl.", "The three waves' speeds in km/s are 9.19, 6.44 and 4.63 along a; 8.86, 6.45 and 4.23 along b; 7.59, 5.02 and 4.59 along c. Over all directions they range from 4.23 to 9.75.", "Debye temperature: 692 K, from a mean speed of 5.65 km/s, which is over the single crystal's directions and weights the slowest waves most.", "Cahill's model gives 1.34 W/(m K) at 300 K for the conductivity that its lattice would have as a glass, which is roughly the least that it could have.", "In AM05 it is a metal, whose electrons carry and scatter heat, so Slack's estimate is left out."]}, "run_times": {"this_calculation": ["The learned potential PET-OMat, finite-difference Hessian to precondition DFT's relaxation, 8 runs (10 atoms): 9 to 11 s each on 4 vCPUs (AMD EPYC), summing to 83 s.", "VASP, AM05 relaxation in a fixed cell for the elastic constants, 8 runs (10 atoms, 1,210 k-points): from 6.2 min (3 steps) to 32 min (4 steps) on 16 vCPUs, summing to 2.4 h.", "Together these used 39 vCPU-hours."]}}